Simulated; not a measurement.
{"formula": "Se", "space_group": "Cc", "property": "band gap", "method": {"name": "HSE06, without phonons or spin–orbit coupling, but for the values that name the coupling", "program": "dft", "known_error": "In our tests on 150 semiconductors to which it gave 1 to 4 eV, HSE06 missed the measured gap by 0.3 eV on average, and was up to about 1 eV too narrow in ionic ones."}, "notes": ["HSE06's band edges were sought on its k-mesh, at points where the ground state's bands lie at or near their edges, and where its own levels pointed to a narrower gap. So a place that symmetry doesn't fix is usually taken from those bands, and is only rough.", "In our tests on 16 gaps under 4 eV, HSE06 with the coupling was 0.2 eV narrower than measured on average, and it can be 1 eV narrower in an ionic crystal.", "Coordinates of k are in the reciprocal axes of the conventional cell."], "caution": "The crystal's structure or ground state is in some doubt; see the notes after the results.", "values": {"band_gap_eV": 2.16, "gap_type": "indirect", "valence_top_at": "near k = (0, 0.34, 0)", "conduction_bottom_at": "near k = (0.47, 0, −0.51)", "least_direct_gap_eV": 2.4, "least_direct_gap_at": "near k = (0, 0.53, 0)", "band_gap_with_spin_orbit_eV": 2.09}, "measured": ["Measured on Se (P3121): band gap 1.74 eV.", "Measured on Se (trigonal): band gap 1.8 eV (300 K, direct).", "Measured on Se (P3121): band gap 1.8 eV (0 K).", "Measured on Se (P3221): smallest direct gap 1.95 eV (at an unstated temperature)."], "structure": {"cell": {"a": 8.523, "b": 14.423, "c": 6.378, "beta": 117.86}, "sites": [["Se", "4a", 0, 0.0382, 0], ["Se", "4a", 0.1566, 0.3509, 0.5847], ["Se", "4a", 0.1597, 0.0768, 0.393], ["Se", "4a", 0.2863, 0.3065, 0.984], ["Se", "4a", 0.3543, 0.1493, -0.007]], "relaxed_in": "r²SCAN+rVV10", "starting_structure": "a calculated one from the Open Quantum Materials Database"}, "ground_state": {"method": "r²SCAN+rVV10", "program": "dft", "energy_above_hull_meV_per_atom": 102, "band_gap_eV": 1.54, "magnetic_order": "none"}, "notes_on_the_results": {"notes": ["The gap with spin–orbit coupling is HSE06's, less the 0.07 eV that the coupling takes from the gap in r²SCAN on this structure.", "The remaining notes are on the crystal's structure and ground state.", "Another structure of this formula, a measured one (COD 9008579) in space group P3_221, lies 102 meV per atom below the crystal."]}, "run_times": {"this_property": ["HSE06 single point with band energies (10 atoms, 36 k-points, bands at 9 k-points): 37 s on 16 vCPUs (AMD EPYC).", "r²SCAN single point, 2 runs (10 atoms): 14 s (36 k-points) and 29 s (105 k-points) on 4 vCPUs (AMD EPYC).", "r²SCAN single point with band energies (10 atoms, 36 k-points, bands at 91 k-points): 16 s on 16 vCPUs (AMD EPYC).", "r²SCAN single point with band energies, 2 runs (10 atoms, 36 k-points): 26 s (bands at 17 k-points) and 32 s (bands at 37 k-points) on 4 vCPUs (AMD EPYC).", "r²SCAN+SOC single point with band energies (10 atoms, 36 k-points, with a search for the band edges over many further k-points): 53 s on 16 vCPUs (AMD EPYC).", "Together these used 35 vCPU-minutes.", "Of these, the runs added for a study of the band edges with spin–orbit coupling (methods run: r²SCAN, r²SCAN+SOC) used 25 vCPU-minutes.", "A calculation may also rest on runs that weren't added for it."]}}